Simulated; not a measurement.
{"formula": "Rb3NiO2", "space_group": "P4_12_12", "property": "orbital make-up of the electronic states", "method": {"name": "r²SCAN, with Löwdin's projections of the states", "program": "our DFT code", "known_error": "In our tests on 61 crystals, our DFT code and VASP agreed within 0.05 eV on a centre and 1 point on a share nine times in ten, but another choice of orbitals often changes a share by 10 to 60% of itself, and typically moves a centre by 0.1 eV, or by 0.3 for an early metal's d and 0.7 for a metal's p."}, "notes": ["Our DFT code projects the states on free atoms' orbitals, made orthogonal by Löwdin's method, and our own script averages over energy, so counts and shares are approximate.", "A shell's centre is the mean energy of the middle 80% of its filled states, over all its element's atoms, and its marks are the means around their 10% and 90% points. Its count includes its share of the bonds, so a formally empty shell has one too.", "What a shell has below the lowest energy that is counted, as in the 2s bands of N, O and F, is left out, so its count can be short.", "Energies are from the valence-band top, and states are counted down to −12 eV, or −17 for Rb 4p. A shell may have gaps between its marks, so its centre is a mean and needn't be a level. Weight in a distant band can pull a mark far out, and the centre too.", "The shares of the highest filled and the lowest empty state are means over any states that are degenerate with them. Those within 0.3 eV can differ, since a flatter band nearby can outweigh that state.", "The rest of the states lies in shells that aren't named, such as most elements' outer s, or in no orbital, as between the atoms. Most metals' empty p shells aren't projected on, so their neighbours' counts and shares take in part of that weight.", "These states are calculated without spin–orbit coupling, which would split Rb 4p.", "The remaining notes are on the crystal's structure and ground state.", "r²SCAN can choose the wrong magnetic order, or give one to a crystal that really has none."], "caution": "The crystal's structure or ground state is in some doubt; see the notes after the results.", "structure": {"cell": {"a": 6.282, "c": 14.517}, "sites": [["Rb", "4a", 0.0361, 0.0361, 0], ["Rb", "8b", 0.0164, 0.4834, 0.6249], ["Ni", "4a", 0.5027, 0.5027, 0], ["O", "8b", 0.1928, 0.2015, 0.2412]], "relaxed_in": "r²SCAN", "starting_structure": "a calculated one from the Materials Project"}, "values": {"filled_shells": {"Rb 4p": {"electrons_per_atom": 5.9, "centre_eV": -12.62, "lower_mark_eV": -13.4, "upper_mark_eV": -12.2}, "Ni 3d": {"electrons_per_atom": 8.5, "centre_eV": -1.95, "lower_mark_eV": -4.7, "upper_mark_eV": -0.5}, "O 2p": {"electrons_per_atom": 5.2, "centre_eV": -3.42, "lower_mark_eV": -5.0, "upper_mark_eV": -1.7}}, "shares_within_0.3_eV_of_the_valence_band_top_percent": {"Ni 3d": 66, "O 2p": 30, "the rest": 4}, "shares_within_0.3_eV_of_the_conduction_band_bottom_percent": {"Ni 3d": 74, "O 2p": 20, "the rest": 6}, "shares_of_the_highest_filled_state_percent": {"Ni 3d": 64, "O 2p": 34, "the rest": 2}, "shares_of_the_lowest_empty_state_percent": {"Ni 3d": 71, "O 2p": 15, "the rest": 13}, "other_spins_edge_below_the_valence_band_top_eV": 0.49, "other_spins_edge_above_the_conduction_band_bottom_eV": 0.38, "top_and_bottom_have_opposite_spins": false}, "ground_state": {"method": "r²SCAN", "program": "our DFT code", "energy_above_hull_meV_per_atom": 0, "magnetic_order": "ferromagnetic", "kind_of_order_is_decided_in_this_method": false}, "notes_on_the_results": {"notes": ["The highest energy at which Rb 4p holds most of the states is −11.95 eV, and the next band begins 6.45 eV above that.", "The remaining notes are on the crystal's structure and ground state.", "The magnetic order is undecided, since the lowest states are too close to rank with confidence.", "The gap depends on the order: in r²SCAN and on the same k-points, another state, with opposed spins and no net moment, has a gap that is 0.12 eV wider.", "Without a U, the gap in r²SCAN of a compound with moments on an open d shell can be several times too narrow."]}, "run_times": {"this_property": ["Our DFT code, r²SCAN single point with density of states (24 atoms, 75 k-points, 324-point k-mesh for the density of states, spin-polarised): 3.5 min on 16 vCPUs (AMD EPYC)."]}}